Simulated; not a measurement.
{"formula": "Mg2Pd6Cu", "space_group": "P4_2/mnm", "property": "electric field gradients and quadrupole couplings", "method": {"name": "r²SCAN", "program": "our DFT code", "known_error": "In our tests on 74 crystals, 83 quadrupole couplings of various elements lay typically 10% from the measured ones, and within 25% four times in five, though small ones can be far off."}, "notes": ["The gradients are for atoms at rest. Vzz is the tensor's principal value of largest size. A coupling is the size of eQVzz/h, for the isotope's tabulated quadrupole moment Q (Stone, IAEA, INDC(NDS)-0833, 2021). A site's number counts its element's sites in the structure's order."], "caution": "Some of these results are doubtful; see the notes after them.", "values": {"sites": {"Mg": {"Vzz_1e21_V_per_m2": 0.25, "asymmetry": 0.82, "isotope": "25Mg", "quadrupole_coupling_size_MHz": 1.19, "highest_NQR_line_MHz": 0.325}, "Pd1": {"Vzz_1e21_V_per_m2": 2.32, "asymmetry": 0.05, "isotope": "105Pd", "quadrupole_coupling_size_MHz": 37.1, "highest_NQR_line_MHz": 11.1}, "Pd2": {"Vzz_1e21_V_per_m2": 2.75, "asymmetry": 0.26, "isotope": "105Pd", "quadrupole_coupling_size_MHz": 43.8, "highest_NQR_line_MHz": 13.0}, "Cu": {"Vzz_1e21_V_per_m2": 1.5, "asymmetry": 0.77, "Vzz_axis": "at right angles to c", "isotope": "63Cu", "quadrupole_coupling_size_MHz": 7.95, "highest_NQR_line_MHz": 4.35}}}, "structure": {"cell": {"a": 8.057, "c": 4.09}, "sites": [["Mg", "4f", 0.3097, 0.3097, 0], ["Pd", "4g", 0.363, 0.637, 0], ["Pd", "8i", 0.0204, 0.6712, 0], ["Cu", "2a", 0, 0, 0]], "relaxed_in": "r²SCAN", "starting_structure": "a calculated one from the Alexandria database"}, "ground_state": {"method": "r²SCAN", "program": "our DFT code", "energy_above_hull_meV_per_atom": 4, "magnetic_order": "none"}, "notes_on_the_results": {"notes": ["By Löwdin's projections, Cu's d orbitals hold 9.78 electrons, and dxy + dx²−y² − (dxz + dyz)/2 − dz² is 0.00, with z along the axis of Vzz. These counts move charge from anions to cations, so they compare only between sites with like neighbours, and to about 0.03 electron. A positive imbalance makes Vzz more positive, but uneven p orbitals, which aren't counted, often outweigh it.", "The gradient at Pd1 and Pd2 is what is left of large parts that cancel. In our repeats of gradients over 0.3 × 10²¹ V/m² that passed our other checks, our DFT code's and VASP's sizes differed by over a quarter at 3 of 36 sites of Pd and 12 of 55 of Pt.", "At Mg, Pd1 and Pd2, a coarser mesh of k-points may change the gradient by up to a quarter, or by 0.04 × 10²¹ V/m² where it is small.", "Where the asymmetry is near 1, Vzz's sign and axis say little."]}, "run_times": {"this_property": ["Our DFT code, r²SCAN single point with electric field gradients (18 atoms, 704 k-points): 34 s on 16 vCPUs (Intel Xeon).", "Our DFT code, r²SCAN single point with electric field gradients (18 atoms, 350 k-points): 30 s on 4 vCPUs (AMD EPYC).", "Our DFT code, r²SCAN single point (18 atoms, 350 k-points): 50 s on 4 vCPUs (AMD EPYC).", "Together these used 14 vCPU-minutes."]}}